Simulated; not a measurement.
{"material": "amorphous Ta₂O₅", "defect": "Mg in place of Ta", "method": "These results are calculated by density functional theory, in the hybrid HSE06 unless a key names another functional. The film is modelled by 6 periodic cells, with no surface, which were chosen from 8 for a low energy and a wide gap. First the learned potential PET-MAD-S 1.6 quenched them from the melt at about 70 K/ps, with springs to keep hot anions from pairing. r²SCAN then aged each by keeping whichever of over 100 local disturbances lowered it, and r²SCAN+rVV10 relaxed it to zero stress. Plain r²SCAN then relaxed its atoms once more. Each site is a random Ta atom of a cell. The film only relaxes about the defect, and isn't melted or annealed with it, so an impurity that was there during growth may be bonded otherwise. Our plane-wave PAW DFT code relaxed each charge at fixed volume and spin, first in r²SCAN (500 eV) from distorted starts and from the neighbouring charges' structures, and then in HSE06 (450 eV) from the best of those, at Γ. Spin–orbit coupling and zero-point motion are left out. Charged cells have Kumagai and Oba's correction, and vertical levels that of Gake et al., both in our own code, with the film's dielectric constants from perturbation theory in r²SCAN, at Γ in one to three of its cells.", "known_error": "In our tests, mostly on vacancies, H and main-group guests in oxides and nitrides, a site's thermodynamic level in HSE06 moved by 0.05 eV in VASP at the same structures (root mean square), by 0.2 in a cell four times as large, and by 0.2 with 60% more starts, which moved a mean of six sites by 0.1. Most hardly moved, and a few by 1 eV or more. Those starts moved HSE06's vertical levels by 0.4 eV, and formation energies in both HSE06 and r²SCAN by 0.2, apart from two sites in Si₃N₄. Where we compared them, HSE06's gaps of such cells lay from about 1.5 eV under measured ones (SiO₂ and AlN) to about 1 over (Nb₂O₅), so whether a level near an edge is in a real film's gap isn't settled.", "check_against_measurements": "In HSE06, eleven vertical levels in amorphous oxides were 0.9 eV from measured absorption, photoemission and detrapping energies (root mean square), which misses our bar of 0.6, though an absorption also has the attraction that these leave out. The error in a change was 1.2 eV, against 2.1 for predicting none. HSE06's thermodynamic levels in two silicate glasses failed against redox potentials in melts: under 80% of pairs were in order, and changes were worse than predicting none. A melt compensates each charge and these cells don't, and the errors follow the defect's charge, by about 1 eV for each unit.", "definitions": "A level is the Fermi level at which two relaxed charges are equal in energy, whatever barrier lies between them. A vertical level keeps the atoms of its first charge, and has no attraction between electron and hole. Each method's edges are its own highest filled and lowest empty levels of the same cell with nothing added. They can be tail states, and they and the film's own traps can lie on the miscoordinated atoms that a fast quench leaves. U is the level at which a charge gains an electron less that at which it loses one. It is given only at sites where every carrier is on or beside the defect, and the spin on the Mg changes in both steps with no bond between anions made or broken, so its mean needn't be the difference of the mean levels. A carrier counts as spread if under about half of it lies in a sphere of 15 atoms' volume. So small a cell can't hold a shallow, hydrogen-like state. A state with no unpaired electron is spin-restricted. Each method has its own state of each charge, which is the lowest that it found, except that one with a spread carrier has to be 0.7 eV lower to count, and one with a carrier trapped elsewhere 0.5 eV. Charges that weren't tried can be lower, as the film itself can trap further carriers. A bond is any contact within 0.45 Å of the covalent radii's sum that no third atom bridges at over 80°. Formation energies have the Fermi level at the method's own valence edge, and exchange atoms with hcp Mg and bcc Ta. They leave out what the glass itself gained, where undoing the defect shows a gain. If the Mg held all the change, its formal valence would be the charge plus 5. An atom's spin or share is that in its Voronoi cell.", "charges_tried": ["−1", "−2", "−3"], "site": "5 of 6", "place_angstrom": [2.2, 5.79, 4.43], "bonds_of_the_Ta_that_was_there_in_r2scan": "O at 1.88, O at 1.90, O at 1.92, O at 2.04, O at 2.06, O at 2.11 Å", "the_host_cells_atoms_by_number_of_bonds_in_r2scan": {"O": {"2": 46, "3": 28, "4": 1}, "Ta": {"5": 4, "6": 22, "7": 4}}, "structure_before_relaxing_made_from_the_r2scan_host": {"lattice_angstrom": [[11.188, -0.169, 0.145], [-0.169, 11.082, -0.002], [0.145, -0.003, 11.201]], "positions_angstrom": {"O1": [6.1, 0.51, 3.44], "O2": [3.11, 2.19, 7.35], "O3": [4.38, 4.87, 0.02], "O4": [6.13, 5.09, 5.58], "O5": [0.82, 10.47, 2.0], "O6": [4.6, 9.61, 4.82], "O7": [9.09, 10.78, 1.97], "O8": [0.57, 0.98, 8.39], "O9": [0.73, 4.13, 7.54], "O10": [9.71, 7.68, 3.4], "O11": [3.5, 2.63, 1.59], "O12": [9.59, 8.35, 9.29], "O13": [4.01, 9.97, 1.25], "O14": [8.76, 10.92, 9.41], "O15": [4.6, 9.09, 10.07], "O16": [3.33, 5.51, 2.93], "O17": [3.1, 0.1, 9.02], "O18": [5.71, 1.5, 1.23], "O19": [4.59, 2.23, 10.13], "O20": [6.05, 4.83, 8.09], "O21": [6.39, 0.8, 9.21], "O22": [9.71, 0.14, 6.88], "O23": [9.81, 6.3, 5.38], "O24": [10.11, 3.0, 6.06], "O25": [3.86, 6.84, 5.2], "O26": [0.37, 4.98, 4.87], "O27": [10.15, 3.55, 3.37], "O28": [6.95, 10.17, 12.5], "O29": [2.79, 3.98, 9.33], "O30": [-0.03, 6.55, 7.56], "O31": [8.14, 2.35, 8.05], "O32": [9.14, 8.61, 0.85], "O33": [0.93, 9.66, 8.52], "O34": [7.57, 3.11, 5.21], "O35": [7.09, 9.66, 7.77], "O36": [0.01, 6.6, 10.35], "O37": [0.49, 1.55, 3.14], "O38": [0.89, 6.17, 2.88], "O39": [8.79, 1.08, 3.94], "O40": [1.52, 7.44, 5.15], "O41": [5.89, 5.18, 2.36], "O42": [2.36, 9.25, 3.44], "O43": [8.45, 7.59, 7.0], "O44": [1.82, 1.86, 10.88], "O45": [2.09, 7.64, 9.39], "O46": [1.74, 10.23, 5.74], "O47": [2.69, 7.3, 1.06], "O48": [7.92, 6.28, 9.79], "O49": [4.79, 10.83, 7.16], "O50": [7.19, 0.45, 6.14], "O51": [6.9, 3.79, 10.48], "O52": [0.43, 8.21, 1.3], "O53": [1.65, 4.66, 0.56], "O54": [2.71, 4.32, 5.5], "O55": [5.72, 6.98, 11.16], "O56": [10.16, 5.57, 1.59], "O57": [7.99, 1.14, 0.3], "O58": [3.09, 0.8, 3.71], "O59": [7.5, 2.82, 2.52], "O60": [0.53, 1.07, 5.44], "O61": [8.24, 5.35, 3.58], "O62": [7.25, 9.03, 10.39], "O63": [5.06, 3.07, 3.88], "O64": [3.33, 8.65, 7.23], "O65": [7.87, 9.23, 5.02], "O66": [10.68, -0.37, -0.19], "O67": [5.18, 7.85, 2.11], "O68": [5.91, 7.12, 8.54], "O69": [3.61, 5.64, 7.52], "O70": [5.64, 2.48, 7.24], "O71": [10.62, 9.77, 4.23], "O72": [2.04, 9.85, 10.88], "O73": [10.64, 8.9, 6.71], "O74": [8.71, 4.79, 7.34], "O75": [5.92, 7.94, 6.22], "Ta76": [8.67, 10.23, 11.2], "Ta77": [4.54, 1.67, 2.87], "Ta78": [6.48, 2.0, 10.72], "Ta79": [6.83, 4.14, 3.71], "Ta80": [2.9, 3.38, -0.1], "Ta81": [3.0, 8.69, 5.35], "Ta82": [2.57, 3.99, 7.44], "Ta83": [1.21, 0.3, 10.06], "Ta84": [7.77, 7.99, 8.67], "Ta85": [10.18, 5.46, 3.55], "Ta86": [0.65, 6.26, 0.85], "Ta87": [8.11, 0.46, 7.83], "Ta88": [3.06, 9.19, 9.05], "Ta89": [5.53, 8.94, 0.55], "Ta90": [11.35, 10.69, 7.07], "Ta91": [5.21, 6.3, 6.72], "Ta92": [6.24, 5.57, 9.9], "Ta93": [4.51, 6.12, 1.58], "Ta94": [7.18, 3.6, 6.96], "Ta95": [10.26, 9.18, 2.29], "Ta96": [4.57, 1.22, 8.19], "Ta97": [10.3, 2.02, 4.45], "Ta98": [7.61, 0.88, 2.38], "Ta99": [10.47, 4.8, 6.7], "Ta100": [0.14, 7.77, 8.89], "Ta101": [9.44, 8.26, 5.37], "Ta102": [1.36, 0.01, 3.9], "Ta103": [6.16, 9.85, 5.91], "Ta104": [2.3, 9.15, 1.49], "Mg105": [2.2, 5.79, 4.43]}}, "gap_in_hse06_ev": 4.89, "gap_in_r2scan_ev": 3.77, "levels": [{"charges": "−1/−2", "above_valence_edge_in_hse06_ev": 2.65, "below_conduction_edge_in_hse06_ev": 2.24, "above_valence_edge_in_r2scan_ev": 1.68, "notes_on_hse06": ["Here the spin changes on the atoms beside the Mg, and hardly on the Mg itself."]}, {"charges": "−2/−3", "above_valence_edge_in_hse06_ev": 1.62, "below_conduction_edge_in_hse06_ev": 3.27, "above_valence_edge_in_r2scan_ev": 0.9, "notes_on_hse06": ["Here the spin changes on the atoms beside the Mg, and hardly on the Mg itself."]}, {"charges": "−1/−3", "above_valence_edge_in_hse06_ev": 2.13, "below_conduction_edge_in_hse06_ev": 2.75, "above_valence_edge_in_r2scan_ev": 1.29}], "vertical_levels": [{"from_charge": "−2", "to_charge": "−3", "above_valence_edge_in_hse06_ev": 3.63, "below_conduction_edge_in_hse06_ev": 1.26}, {"from_charge": "−3", "to_charge": "−2", "above_valence_edge_in_hse06_ev": 0.44, "below_conduction_edge_in_hse06_ev": 4.44}], "states_in_hse06": [{"charge": "−1", "unpaired_electrons": 0, "carriers": "on or beside the defect", "lowest_of_the_charges_tried_at_fermi_levels": "below 2.13 eV", "formation_energy_in_r2scan_ev": 7.63, "correction_included_in_hse06_ev": 0.24, "bonds_of_the_added_Mg": "O at 1.91, O at 1.92, O at 2.00, O at 2.07, O at 2.11 Å", "new_bonds_between_anions": ["O25–O40 at 1.46 Å"], "other_minima": [{"uncorrected_energy_over_this_in_hse06_ev": 0.31, "unpaired_electrons": 0}, {"uncorrected_energy_over_this_in_hse06_ev": 0.56, "unpaired_electrons": 0}, {"uncorrected_energy_over_this_in_hse06_ev": 1.03, "unpaired_electrons": 2}], "unpaired_electrons_tried_in_either_method": [0, 2], "starts": {"HSE06": 4, "r²SCAN": 25}, "largest_force_ev_per_angstrom": 0.015, "relaxed_positions_of_atoms_that_moved_over_0.15_angstrom": {"O9": [0.73, 4.07, 7.39], "O16": [3.35, 5.4, 2.75], "O22": [9.69, -0.06, 7.01], "O23": [10.12, 6.35, 5.34], "O24": [9.9, 2.9, 6.12], "O25": [3.93, 7.01, 5.18], "O26": [0.12, 4.54, 4.68], "O27": [9.95, 3.57, 3.04], "O34": [7.41, 3.05, 5.21], "O36": [0.07, 6.75, 10.42], "O37": [0.62, 1.72, 3.19], "O39": [8.93, 1.26, 3.88], "O40": [2.47, 6.95, 5.19], "O41": [6.0, 5.29, 2.35], "O45": [2.13, 7.61, 9.25], "O54": [2.69, 3.99, 5.42], "O61": [8.2, 5.38, 3.84], "O69": [3.61, 5.58, 7.38], "O73": [10.79, 8.81, 6.65], "Ta81": [3.08, 8.86, 5.25], "Ta82": [2.58, 3.9, 7.22], "Ta97": [10.37, 2.31, 4.39], "Mg105": [2.04, 5.23, 4.12]}}, {"charge": "−2", "unpaired_electrons": 1, "carriers": "on or beside the defect", "formation_energy_in_r2scan_ev": 9.32, "correction_included_in_hse06_ev": 0.54, "bonds_of_the_added_Mg": "O at 1.96, O at 2.01, O at 2.03, O at 2.08, O at 2.10, O at 2.31 Å", "atoms_with_most_spin": [{"atom": "O54", "spin": 0.74, "from_the_added_atom_angstrom": 2.0, "bonds": "Ta at 1.96, Mg at 2.03 Å"}, {"atom": "O69", "spin": 0.28, "from_the_added_atom_angstrom": 3.3, "bonds": "Ta at 1.95, Ta at 1.98 Å"}], "other_minima": [{"uncorrected_energy_over_this_in_hse06_ev": -0.21, "unpaired_electrons": 1, "carriers": "some trapped elsewhere in the film"}, {"uncorrected_energy_over_this_in_hse06_ev": 0.18, "unpaired_electrons": 1}], "unpaired_electrons_tried_in_either_method": [1], "starts": {"HSE06": 4, "r²SCAN": 13}, "largest_force_ev_per_angstrom": 0.028, "relaxed_positions_of_atoms_that_moved_over_0.15_angstrom": {"O25": [4.01, 6.95, 5.22], "O54": [2.97, 4.36, 5.65]}}, {"charge": "−3", "unpaired_electrons": 0, "lowest_of_the_charges_tried_at_fermi_levels": "above 2.13 eV", "formation_energy_in_r2scan_ev": 10.21, "correction_included_in_hse06_ev": 1.0, "bonds_of_the_added_Mg": "O at 1.95, O at 1.96, O at 2.03, O at 2.08, O at 2.11, O at 2.39 Å", "other_minima": [{"uncorrected_energy_over_this_in_hse06_ev": 0.05, "unpaired_electrons": 0}], "unpaired_electrons_tried_in_either_method": [0], "starts": {"HSE06": 3, "r²SCAN": 9}, "largest_force_ev_per_angstrom": 0.04, "relaxed_positions_of_atoms_that_moved_over_0.15_angstrom": {"O25": [4.01, 6.91, 5.27], "O54": [2.72, 4.17, 5.49], "Ta82": [2.61, 3.96, 7.27]}}]}